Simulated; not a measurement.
{"formula": "Cu2BeSiS4", "space_group": "I-42m", "property": "point defect", "of": {"defect": "Al on Si's site"}, "method": {"name": "HSE06 supercell at one k-point, with the atoms held where r²SCAN left them after a search in PBEsol, and corrected for its size", "program": "VASP 6.6.1, with our DFT code for the band gap and the permittivities, and pydefect 0.10.1 for the correction"}, "notes": ["Charges from +1 to −1 were calculated, in a supercell of 48 atoms whose images lie 9.5 Å apart. There, at one mean-value k-point, away from Γ, VASP relaxed eight defect structures with PBEsol, and then, with r²SCAN, the best at each charge that the defect held. A relaxation stops, often at its first step in the second functional, once it is predicted to gain under 4 meV more in the first or 8 meV in the second, and that gain is counted. One that runs out of steps may have up to 50 meV left. The size correction (after Kumagai and Oba) uses a static permittivity of 8.3 to 8.8 by axis.", "Only the nearest neighbours are listed, so longer bonds may be left out.", "The remaining notes are on the crystal's structure and ground state.", "r²SCAN puts Cu's and Ag's filled d levels too high, so such a compound's gap is typically 0.6 to 1.1 eV too narrow, and can close."], "caution": "Some of these results are doubtful; see the notes after them.", "structure": {"cell": {"a": 5.005, "c": 10.596}, "sites": [["Cu", "4d", 0, 0.5, 0.25], ["Be", "2a", 0, 0, 0], ["Si", "2b", 0, 0, 0.5], ["S", "8i", 0.2493, 0.2493, 0.1158]], "relaxed_in": "r²SCAN", "starting_structure": "a calculated one, made by putting other elements into a structure from the Materials Project or the Crystallography Open Database and relaxing it with the learned potential PET-OMat"}, "values": {"host_band_gap_eV": 2.71, "stable_charges": [0, -1], "transition_levels": [{"charges": "0/-1", "above_valence_band_eV": null, "below_conduction_band_eV": null}]}, "ground_state": {"method": "r²SCAN", "program": "our DFT code", "energy_above_hull_meV_per_atom": 35, "magnetic_order": "none"}, "notes_on_the_results": {"notes": ["VASP then ran HSE06 on three of the defect's structures and on the perfect cell, with the atoms held. Those are the states that were stable in r²SCAN or might become so, and the hybrid hasn't tested any other charge. The valence-band top is the perfect cell's highest level, moved by r²SCAN's step from its k-point to the true top, and the gap of 2.7 eV is HSE06's by our DFT code.", "A carrier that is widely spread in r²SCAN isn't shown to be localised in the hybrid. In so small a cell its exchange with itself and the size correction then make its level too deep, so that isn't settled. In our tests such acceptors came out 0.15 to 0.35 eV deeper than measured.", "As the Fermi level rises through the gap, the defect's charge goes from 0 to −1. (0/−1) isn't settled, and came out 0.23 eV above the valence-band top and 2.49 eV below the conduction-band bottom. No positive state was found to be stable in the gap (though the crossing (+1/0) lies only 0.09 eV inside the valence band).", "Counting from the valence-band top, the study from r²SCAN's energies, in the same gap, has (0/−1) at 0.02 eV.", "At a charge of −1, it has 4 S at 2.25 Å, where Si had 4 S at 2.16 Å. At a charge of 0, with one unpaired electron and 73% of the atoms' spin on four Cu and four S, it has 4 S at 2.25 Å, where Si had 4 S at 2.16 Å.", "HSE06 often makes so wide a gap too narrow, by a few tenths of an eV or, in the widest, by over 2 eV, so levels may lie further from one edge or both than is given, and one just inside the true gap may be missed.", "The remaining notes are on the crystal's structure and ground state.", "The crystal lies 35 meV per atom above another structure of this formula, one from our own calculations in space group I-4."], "on_the_method": {"known_error": "Only two deep acceptors' levels were checked, which were 0.06 and 0.13 eV deeper than measured."}}, "run_times": {"this_property": ["Our DFT code, r²SCAN single point (8 atoms, 75 k-points): 7 s on 4 vCPUs (AMD EPYC).", "Our DFT code, HSE06 single point with band energies (8 atoms, 75 k-points, bands at 4 k-points): 46 s on 16 vCPUs (AMD EPYC).", "Our DFT code, r²SCAN single point with band energies (8 atoms, 147 k-points, bands at 4 k-points): 11 s on 4 vCPUs (AMD EPYC).", "Our DFT code, r²SCAN DFPT Γ-point phonons, permittivity and Born charges with their ground state (8 atoms, 128 k-points, further k-points of its own for the field's response): 20 s on 16 vCPUs (AMD EPYC).", "pydefect, finite-size charge corrections, 17 runs: 2 to 4 s each on 4 vCPUs, summing to 40 s.", "Its runs, timed or not, include those on the perfect crystal, and the semilocal search for the defect's structures."]}}